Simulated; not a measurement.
{"title": "the dangling bond of (*Si)(*SiH)₂Si• taking F from HF, on Si(110), with one H on each top Si atom", "sort": "a dangling bond's halogenation", "process": "chemical etching, by neutral molecules or atoms in a vacuum, with no ions, light or solvent", "equation": "(*Si)(*SiH)₂Si• + HF(g) → (*Si)(*SiH)₂SiF + H(g)", "notation": "A star marks an atom that is bound to the rest of the solid, a dot a dangling bond, and (g) one molecule or atom in the gas.", "surface": "Si(110), with one H on each top Si atom. On the reacting Si atom, H was taken off, which leaves a dangling bond.", "molecules": ["HF, hydrogen fluoride"], "series": [{"series": "A dangling bond takes a halogen from a molecule (the surface: Si(110), with one H on each top Si atom; the site: 1; the atom's end groups: none; the atom's bonds to the solid: 3)", "what_changes": "the etchant", "here": "HF"}, {"series": "A dangling bond takes a halogen from a molecule (the etchant: HF; the atom's end groups: none; the atom's bonds to the solid: 3)", "what_changes": "the surface and its site", "here": "Si(110), with one H on each top Si atom; site 1; (*Si)(*SiH)₂Si"}], "method": {"slab": "The slab was cut from the bulk crystal, with 5 atomic layers and an H-capped back. The lowest layer and its H are held. For this record DFT relaxed all but the 24 held atoms of the slab's 83 (Si₆₀H₂₃), in a periodic cell of 11.53 by 10.87 Å at 90° (1.25 nm²) that is 22.5 Å high. The cell's sides and the held atoms' places were set beforehand, with our DFT code, another plane-wave PAW code.", "dft": "Plane-wave PAW DFT in VASP 6.6.1, with a cutoff of 500 eV, a 2×2 mesh of k-points shifted from Γ by 0.5 and 0.5 of a step, Gaussian smearing of 0.01 eV and a dipole correction. Each gas is one molecule in a box, at the same cutoff. The PAW datasets are VASP's F_GW_new, H_GW and Si, whose projectors are applied in real space on slabs. Structures were converged on r²SCAN+rVV10's own forces, to 0.03 eV/Å unless a doubt says otherwise, by our optimiser, in which a learned potential only chooses the next point. Each energy is then a single point from a fresh start, with its total moment held at a whole number. Where a closed shell on a slab had orbitals that polarise easily, or a narrow gap, a start with opposed moments was tried too, and a triplet if that won, if the gap was narrow or, in r²SCAN+rVV10, if one atom had filled and empty levels close together. A molecule with a small gap was tried at other total moments. Other methods began from r²SCAN+rVV10's moments, and on a slab kept an open shell's total. The lowest state is given, and that search can miss a lower one. The values in HSE06-D3(BJ), rev-vdW-DF2 and RPBE are such single points on r²SCAN+rVV10's structures, and not those methods' own minima or saddles. RPBE has no dispersion term, so can put a state that dispersion binds, as it does a large adsorbed molecule, far too high. Short launches in RPBE start each run, seed its spins, and print the charges of r²SCAN+rVV10's orbitals, which they then hold still. Their energies and forces, of which VASP can warn, aren't used. HSE06's exact exchange is on VASP's coarser grid (PRECFOCK = Fast), which by an estimate puts about 1% of such cases off by 0.02 to 0.05 eV, or over 10% of a small value.", "search": "Paths were searched with the potential PET-MAD (PET-MAD-S 1.6, learned from r²SCAN without spin), with D3(BJ) added. From 1 choice of reacting atoms it relaxed 240 poses with the bonds half made, tried to climb from 39 of them to saddles, and drove the bonds from 78 other starts, and found 0 paths. A path, or another reaction altogether, may exist. Beside those counts, a second search from 39 new starts, with another learned potential, offered DFT no further path. The lowest product was also sought by a second search, from new starts.", "zero_point_terms": "They are harmonic, from the vibrations of 8 atoms at and around the reacting bonds, with all the others held. DFT's are from central differences of 0.03 Å, which soften the turning of an X–H, so that a free H₂'s or HF's reads up to about 200i cm⁻¹. "}, "known_errors": ["For five abstractions of H from silanes and germane by H or Br atoms in the gas, whose measured activation energies are 0.03 to 0.22 eV, r²SCAN+rVV10 and HSE06-D3(BJ) gave no barrier, and CCSD(T) on r²SCAN+rVV10's paths was 67% too low, so all missed our mark. These checks, and any counts of repeated searches, are from calculations in our DFT code, another code. The quickest 26 of 28 steps that were searched afresh in both codes had the same sort of outcome, though in one a search found only a part of the path. Their r²SCAN+rVV10 barriers and other energies differed by a mean 0.018 eV (under 2%), and by at most 0.05 eV but for two reaction energies (0.13 and 0.28 eV), whose searches probably found different products. The other 2 weren't compared.", "In a random 44 steps with a whole barrier, a harder search from another seed moved that by a mean 0.04 eV (3%), and lowered no highest saddle by over 0.05 eV, but in two it found only a barrier 0.3 or 0.5 eV (5 or 48%) higher. Of eight with a partial or stray path, it lowered one by 1.05 eV (75% of those barriers' mean). Of 11 with no barrier, it gave a saddle in one. ", "Energies are electronic ones, extrapolated to no smearing, with no zero-point, thermal or entropy terms and no spin–orbit coupling. They hold for this slab and coverage, and the slab's size wasn't varied for this case."], "doubts": ["Semilocal DFT spreads an unpaired electron too widely, which usually lowers a radical's barriers, and can remove them."], "reacting_bonds": {"mechanism_searched": "The reacting Si atom takes F from the molecule, whose rest leaves as a radical. Its taking H instead wasn't searched, and may be easier.", "where_the_product's_search_began": "directly", "bonds_to_form": ["Si49–F84"], "bonds_to_break": ["F84–H85"]}, "outcome": "No path for this step was found, so the barrier is unknown. The search ended thus: “The search with the potential found no path.” The product is the lowest that a separate search with the potential found, relaxed by DFT.", "values": [{"quantity": "barrier", "definition": "No path was found.", "eV": null}, {"quantity": "reaction energy", "definition": "The energy of the products apart less that of the reactants apart. It's negative where the step releases energy.", "eV": {"r²SCAN+rVV10": 0.15, "HSE06-D3(BJ)": 0.26, "rev-vdW-DF2": 0.29, "RPBE": 0.39}, "agreement": "The slab's 3 methods with dispersion agree on the sign, and span 0.14 eV, or 93% of r²SCAN+rVV10's value. RPBE, without dispersion, has the same sign as r²SCAN+rVV10.", "zero_point_term_to_add_eV": {"r²SCAN+rVV10": -0.18}}], "states": {"about": "All of these are r²SCAN+rVV10's, unless a key names another method. An atom's number is its place in the cell, and a bonded neighbour is any atom within about 1.3 times the sum of the covalent radii, which at a saddle can be a mere contact. Stiff vibrations are the harmonic ones above 1300 cm⁻¹, of the atoms around the reacting bonds alone. An atom's moment is that within its Voronoi cell. A slab's gap and edges are those of the whole thin slab at its k-points, surface states and underside included, so they aren't the material's own. Those points omit Γ, so they can overstate even the slab's gap, and serve only to compare states. Where a molecule has no bound empty level, its LUMO is a state of its box. The dipole is the whole cell's, and is positive where its positive end is on top. Bader's charges are left out where their basins were doubtful, and on a slab with covalent bonds between like atoms, where their signs can mislead. Hirshfeld's are on another scale, and are usually several times smaller. ", "in_order": [{"state": "the surface before the step", "is": "a minimum", "stiff_vibrations_per_cm": [2149, 2151], "bonded_neighbours_Å": {"Si49": "Si58 2.33, Si56 2.33, Si46 2.33"}, "hirshfeld_charges_e": {"Si49": 0.02}, "moments_muB": {"cell": 1.0, "Si49": 0.66}, "gap_eV": {"r²SCAN+rVV10": 1.21, "HSE06-D3(BJ)": 1.57}, "band_edges_from_the_vacuum_eV": {"r²SCAN+rVV10": {"highest_filled": -5.07, "lowest_empty": -3.86}, "HSE06-D3(BJ)": {"highest_filled": -5.28, "lowest_empty": -3.71}}, "dipole_e_Å": -0.01}, {"state": "the arriving gas", "is": "a molecule of HF", "lengths_Å": {"F84–H85": 0.92}, "stiff_vibrations_per_cm": [4055], "bonded_neighbours_Å": {"F84": "H85 0.92", "H85": "F84 0.92"}, "hirshfeld_charges_e": {"F84": -0.22, "H85": 0.22}, "homo_lumo_gap_eV": {"r²SCAN+rVV10": 9.72, "HSE06-D3(BJ)": 10.73}}, {"state": "the surface after the step", "is": "a minimum", "lengths_Å": {"Si49–F84": 1.62}, "stiff_vibrations_per_cm": [2146, 2149], "bonded_neighbours_Å": {"Si49": "F84 1.62, Si58 2.34, Si56 2.34, Si46 2.35", "F84": "Si49 1.62"}, "hirshfeld_charges_e": {"Si49": 0.18, "F84": -0.19}, "gap_eV": {"r²SCAN+rVV10": 2.08, "HSE06-D3(BJ)": 2.51}, "band_edges_from_the_vacuum_eV": {"r²SCAN+rVV10": {"highest_filled": -5.45, "lowest_empty": -3.37}, "HSE06-D3(BJ)": {"highest_filled": -5.7, "lowest_empty": -3.19}}, "dipole_e_Å": -0.1}, {"state": "the leaving gas", "is": "an atom of H", "bonded_neighbours_Å": {"H85": "none"}, "hirshfeld_charges_e": {"H85": 0.0}, "moments_muB": {"molecule": 1.0, "H85": 1.0}}]}, "structures": {"about": "Positions in Å of the reacting groups and the atoms that hold them, with the vacuum along +z. The minima and saddles are r²SCAN+rVV10's. The slab is periodic in its plane, so two bonded atoms may be printed a cell apart.", "the surface before the step": "Si46 5.77 2.71 12.96; Si49 5.77 4.12 14.81; Si56 3.84 5.42 14.88; Si58 7.69 5.43 14.88", "the surface after the step": "Si46 5.77 2.72 12.95; Si49 5.77 4.10 14.85; Si56 3.84 5.43 14.87; Si58 7.69 5.43 14.87; F84 5.77 3.14 16.15"}, "run_times": ["r²SCAN+rVV10 relaxation in VASP, with the learned potential PET-MAD choosing the steps, 4 runs (83 to 84 atoms): 450 to 658 s each on 32 vCPUs (AMD EPYC, Intel Xeon).", "r²SCAN+rVV10 single point in VASP, after a rough start in RPBE, 4 runs (83 to 84 atoms): 335 to 381 s each on 32 vCPUs (AMD EPYC, Intel Xeon).", "search for the step's paths with the learned potential PET-MAD and D3(BJ), 2 runs (85 atoms): 3,012 to 3,840 s each on 16 vCPUs (AMD EPYC).", "starts for a second search with the learned potential PET-MAD and D3(BJ), 2 runs (85 atoms): 237 to 267 s each on 8 vCPUs (AMD EPYC).", "searches for saddles and their ends with a learned potential, and not DFT, 2 runs (85 atoms): 18 to 39 s each on one shared H100.", "search for the lowest product with the learned potential PET-MAD and D3(BJ) (85 atoms): 126 s on 16 vCPUs (AMD EPYC).", "r²SCAN+rVV10 relaxation of a molecule in VASP, with the learned potential PET-MAD choosing the steps, 2 runs (1 to 2 atoms): 103 to 112 s each on 8 vCPUs (AMD EPYC).", "r²SCAN+rVV10 single point of a molecule in VASP, after a rough start in RPBE, 2 runs (1 to 2 atoms): 94 to 146 s each on 8 vCPUs (AMD EPYC).", "first guesses at the step's saddles with the learned potential PET-MAD and D3(BJ) (85 atoms): 239 s on 16 vCPUs (AMD EPYC).", "relaxations with a learned potential, and not DFT (84 atoms): 11 s on one shared H100.", "checks of the proposed structures with the learned potential PET-MAD and D3(BJ) (85 atoms): 20 s on 8 vCPUs (AMD EPYC).", "rev-vdW-DF2 single point of a molecule in VASP, after a rough start in RPBE, 2 runs (1 to 2 atoms): 34 to 72 s each on 8 vCPUs (AMD EPYC).", "RPBE single point of a molecule in VASP, after a rough start in RPBE, 2 runs (1 to 2 atoms): 20 to 32 s each on 8 vCPUs (AMD EPYC, Intel Xeon).", "HSE06-D3(BJ) single point of a molecule in VASP, after a rough start in RPBE, 2 runs (1 to 2 atoms): 30 to 55 s each on 8 vCPUs (AMD EPYC).", "rev-vdW-DF2 single point in VASP, after a rough start in RPBE, 2 runs (83 to 84 atoms): 198 to 261 s each on 16 vCPUs (AMD EPYC).", "RPBE single point in VASP, after a rough start in RPBE, 2 runs (83 to 84 atoms): 156 to 231 s each on 16 vCPUs (AMD EPYC).", "HSE06-D3(BJ) single point in VASP, after a rough start in RPBE, 2 runs (83 to 84 atoms): 588 to 904 s each on 32 vCPUs (AMD EPYC).", "r²SCAN+rVV10 force constants by finite differences in VASP, 2 runs (83 to 84 atoms): 2,716 to 4,974 s each on 32 vCPUs (AMD EPYC).", "r²SCAN+rVV10 force constants by finite differences in VASP, 2 runs (1 to 2 atoms): 263 to 307 s each on 8 vCPUs (AMD EPYC)."]}